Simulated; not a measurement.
{"formula": "LaAuGa5", "space_group": "P4/mmm", "property": "plasma frequency and Fermi velocity", "method": {"name": "r²SCAN", "program": "The DFT code and BoltzTraP2 26.3.1", "known_error": "In our tests on 28 metals, its plasma frequencies missed the measured ones by 13% in the median and were mostly too high, most of all in the magnets Fe and FeSn, at 1.7 and 2.6 times the measured."}, "notes": ["BoltzTraP2 interpolated the bands from 2200 irreducible k-points. The sums over the Fermi surface are at 300 K, without spin–orbit coupling. The plasma frequency is Drude's, unscreened. All electrons are taken to have one mean free path λ, which isn't calculated. Correlations that make electrons heavier are left out."], "values": {"plasma_frequency_eV": 5.33, "rms_fermi_velocity_1e5_m_per_s": 7.84, "resistivity_times_mean_free_path_1e-16_ohm_m2": 14.5, "lowest_plasma_frequency_eV": 4.1, "highest_plasma_frequency_eV": 5.85, "resistivity_times_mean_free_path_along_best_axis_1e-16_ohm_m2": 12.3, "resistivity_times_mean_free_path_along_worst_axis_1e-16_ohm_m2": 22.8}, "structure": {"cell": {"a": 4.522, "c": 7.05}, "sites": [["La", "1a", 0, 0, 0], ["Au", "1b", 0, 0, 0.5], ["Ga", "1c", 0.5, 0.5, 0], ["Ga", "4i", 0, 0.5, 0.2984]], "relaxed_in": "r²SCAN", "starting_structure": "a calculated one from the Alexandria database"}, "ground_state": {"method": "r²SCAN", "program": "dft", "energy_above_hull_meV_per_atom": 160, "magnetic_order": "none"}, "notes_on_the_results": {"notes": ["The plasma frequency is 5.85 eV in the ab plane and 4.10 along c, with a root mean square of 5.33. On their own k-mesh, these sums have 0.36 states per eV and atom at the Fermi level.", "The resistivity times λ is 12.3 × 10⁻¹⁶ Ω m² in the ab plane and 22.8 along c, with a harmonic mean of 14.5."]}, "run_times": {"this_property": ["r²SCAN single point with band energies, 2 runs (7 atoms, 294 k-points): 14 s (bands at 63 k-points) and 14 s (bands at 147 k-points) on 4 vCPUs (Intel Xeon).", "r²SCAN single point with band energies, 7 runs (7 atoms, 294 k-points): from 6 s (bands at 330 k-points) to 48 s (bands at 2,200 k-points) on 16 vCPUs, summing to 2.3 min.", "BoltzTraP2, band interpolation and Boltzmann transport, 5 runs (7 atoms, 4 bands): from 7 s (63 irreducible k-points) to 39 s (2,200 irreducible k-points) on 4 vCPUs (AMD EPYC), summing to 74 s.", "Together these used 43 vCPU-minutes."]}}